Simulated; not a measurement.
{"property": "core-level binding energies and their shifts (XPS)", "surface": "Si(100)-(2×1), with one OH and one H on each dimer, and every OH on the same side of the row", "species": "What this step leaves on the surface.", "step": "First ligand exchange, on Si(100)-(2×1), with one OH and one H on each dimer, and every OH on the same side of the row: MoO₂Cl₂ binds at O–H and loses Cl as HCl", "equation": "O–H* + MoO₂Cl₂ → O–MoO₂Cl* + HCl", "notation": "A star marks what is bound to the surface.", "molecules": ["MoO₂Cl₂, dichlorodioxomolybdenum", "HCl, hydrogen chloride"], "structure_from": "r²SCAN+rVV10 in our DFT code relaxed it, after a search with a learned potential. In that functional the step's energy is -0.21 eV, where a negative one is downhill. That doesn't show that the step occurs, and the product may have lower forms.", "series": ["Core levels after a step on several surfaces: MoO₂Cl₂ binds at X–H and loses Cl as HCl, changing the surface", "Core levels after a step on Si(100)-(2×1), with one OH and one H on each dimer, and every OH on the same side of the row: MoO₂Cl₂ loses one Cl after another, the first as it arrives from the gas, changing the number of ligands already lost"], "slab": "The slab was cut from the bulk crystal, with 7 atomic layers and an H-capped back. The lowest 2 layers and their H are held. The best arrangements from annealing with the learned potential PET-MAD-S were at most 0.01 eV lower in DFT. Here its cell has 56 Si, 6 O, 23 H, Mo and Cl in all, on 1.18 nm², which makes 0.85 of the added species per nm². The clean face is metastable, as a rearranged form of a slab of 84 atoms lies about 0.8 eV lower in r²SCAN+rVV10.", "definition": "A binding energy is the energy that takes one electron out of that atom's core shell, with the other electrons relaxed and the nuclei held, as in the main line of an X-ray photoelectron spectrum (XPS). It counts from the clean face's vacuum level, with the substrate's own lines held where they are on the clean face, as spectra are aligned in practice. A measured spectrum counts from the sample's Fermi level, and so lies several eV lower, so it's the distances between the lines here, the substrate's included, that compare with one. A shift is this line less the other, so that a positive one is a higher binding energy. Its initial-state part is the change in the depth of the shell's Kohn–Sham level without a hole, and its final-state part is the rest, which is negative where the hole is better screened. Satellites, multiplets and vibrations are left out.", "method": "Plane-wave PAW DFT in VASP 6.6.1, in r²SCAN, HSE06 and PBEsol, all on that one structure, with a cutoff of 450 eV, real-space projectors, Gaussian smearing of 0.05 eV, a shifted 2×2 mesh, and the Coulomb kernel cut off across the vacuum. The PAW files are Si_GW, O, H, Mo_sv and Cl_GW. Each energy is the difference of two self-consistent total energies, with and without the hole (ΔSCF). The hole is spherical and has no spin, and the rest of the core is frozen. The runs have no spin. The electron leaves the slab. Our own classical correction turns the thin slab, with a hole in every cell, into a thick solid with one hole. It treats the hole as a charge in a layered dielectric (after Komsa and Pasquarello, Phys. Rev. Lett. 110, 095505, 2013), whose permittivity is the slab's own answer to a field in r²SCAN. With a hole the bands' fillings are held, with few or no empty bands, so VASP's warnings of too few bands and of their order are expected. The energy is minimised until a step gains under 3 meV, or for at most 16 steps (twice, if those still gain over 30), in PBEsol from the ground state's orbitals, and then in each other functional from the last one's. That aims at the state which grows out of the ground state, though where the hole pulls an empty level down, electrons can drift into it. HSE06 took one point of that mesh, plus r²SCAN's change from there to the whole mesh. Charges are Bader's, from critic2, and count the hole's own. They're only a rough guide to a shift, since a hole makes its atom's basin swell, and the border between two atoms of one element moves easily. So a species' gain of Bader electrons overstates what the hole draws from the slab, most of all where its atom is bonded to the surface. A bond here is a distance within about 0.4 Å of the sum of two covalent radii.", "scale": "", "known_errors": "Our lab check was on bare and ended faces of Si, Ge, diamond and SiC, small organic molecules on Si and Ge, and bare III–V faces. r²SCAN missed 31 measured shifts between two lines of one element in one sample by 0.12 eV on average, or 25% of their mean size (HSE06 by 0.12 eV and PBEsol by 0.14 eV), and by 0.6 at most, and had the right sign in 24 of the 25 of 0.2 eV or more. It missed 6 distances between lines of unlike elements by 0.17 eV on average, or 0.06% (HSE06 by 0.16 eV and PBEsol by 0.24 eV), and by 0.3 at most. In a change of those from one species or surface to another it missed by 0.23 eV, or 25% of the changes' mean size. That met our own marks. It had no case like this one, with such a species on this sort of substrate, so these values' errors may be larger. A transition metal's own line in a compound is less sure: r²SCAN missed 6 measured shifts of Ti, Cr, Fe and Co between gases by 0.45 eV on average, or 18% (HSE06 by 0.30 eV). The scale of Mo is set in a metallic crystal, and carries over to other materials less well. On such scales r²SCAN's binding energies of gases were off from measurements by -0.1 to +0.1 eV for Sn, -1.2 to -0.3 eV for Ti, -1.1 to -0.3 eV for Cr, +0.3 to +0.4 eV for Fe and +0.2 to +0.9 eV for Co (at most 0.3%), and no other element was tested. A distance between such a line and another element's has that error too, and shifts between like compounds should be surer. On the molecules by which we chose the PAW files, r²SCAN's shifts differed on average from those of all-electron PySCF, whose whole core relaxes, by 0.17 eV for Mo (3%; 4 molecules; 0.04 eV in the final-state part alone), 0.09 eV for Cl (3%; 7 molecules; 0.03 eV in the final-state part alone), 0.03 eV for O (2%; 8 molecules; 0.05 eV in the final-state part alone) and 0.18 eV for Si (7%; 6 molecules; 0.11 eV in the final-state part alone). In tests on a few insulators and semiconductors, a line moved by 0.03 eV on average and 0.16 at most with the holes twice as far apart, at the same coverage (21 holes, in PBEsol); by 0.03 eV on average and 0.10 at most with a thicker slab (9 holes, in PBEsol); by 0.01 eV on average and 0.08 at most with a finer k-mesh (15 holes, in PBEsol); by 0.03 eV on average and 0.13 at most with a cutoff of 600 eV and exact projectors (9 holes, in r²SCAN). No shift of a surface species from a free molecule was checked against measurements, and such a one also has the error of the face's vacuum level. The lines are for this coverage, and include the field of the species in the other cells. In three PBEsol tests outside metals, a quarter of the coverage moved a line by 0.14 to 0.37 eV, or 14 to 27% of the species' change to the vacuum level. A line also depends on its structure: bonds 0.02 Å shorter moved one molecule's Hf 4f by 0.22 eV.", "substrate": {"about": "Its own lines are of a hole on one atom near the clean slab's middle, which is only 6 Å under its outermost atoms, moved by their initial-state shifts to the mean of that element's atoms there.", "binding_energy_eV": {"Si 2p3/2": {"r²SCAN": 103.57, "HSE06": 103.68, "PBEsol": 103.71}}, "standard_deviation_of_those_atoms'_levels_in_r²SCAN_eV": {"Si": 0.15}, "electronic_permittivity_in_the_slab's_middle_in_r²SCAN": 11.1, "change_of_the_vacuum_level_from_the_clean_face's_in_r²SCAN_eV": 0.42}, "lines": [{"line": "Mo 3d5/2", "atom": "Mo1", "which_is": "Mo in ClMoO2, bonded to 2 O and Cl, and to O of the surface", "atoms_like_it_with_itself": 1, "bond_lengths_ang": {"O": [1.68, 1.69], "Cl": [2.29], "surface O": [1.86]}, "height_over_the_clean_face's_outermost_heavy_atom_ang": 0.9, "doubt": "Its energy was slow to settle, probably as electrons drifted into a level that the hole pulls down. So every functional's value may include some or all of that transfer, and a measured line may be split, or lie higher. The functionals differ by over 1 eV, which is far more than usual.", "binding_energy_eV": {"r²SCAN": 236.22, "HSE06": 237.07, "PBEsol": 235.7}, "shifts": [{"from": "free MoO2Cl2's Mo bonded to 2 O and 2 Cl", "eV": {"r²SCAN": -3.39, "HSE06": -3.21, "PBEsol": -3.44}, "initial-state_part_in_r²SCAN_eV": -0.8, "final-state_part_in_r²SCAN_eV": -2.59}], "in_r²SCAN": {"bader_charge_without_and_with_the_hole_e": [2.55, 2.21], "species'_gain_of_bader_electrons_with_the_hole": 0.73, "correction_for_the_hole's_images_already_included_eV": 2.62}}, {"line": "Cl 2p3/2", "atom": "Cl2", "which_is": "Cl in ClMoO2, bonded to Mo", "atoms_like_it_with_itself": 1, "bond_lengths_ang": {"Mo": [2.29]}, "height_over_the_clean_face's_outermost_heavy_atom_ang": 2.8, "doubt": "Its energy was slow to settle, probably as electrons drifted into a level that the hole pulls down. So every functional's value may include some or all of that transfer, and a measured line may be split, or lie higher. ", "binding_energy_eV": {"r²SCAN": 204.02, "HSE06": 204.14, "PBEsol": 203.99}, "shifts": [{"from": "free MoO2Cl2's Cl bonded to Mo", "eV": {"r²SCAN": -2.53, "HSE06": -2.45, "PBEsol": -2.58}, "initial-state_part_in_r²SCAN_eV": -1.05, "final-state_part_in_r²SCAN_eV": -1.48}], "in_r²SCAN": {"bader_charge_without_and_with_the_hole_e": [-0.52, 0.12], "species'_gain_of_bader_electrons_with_the_hole": 0.32, "correction_for_the_hole's_images_already_included_eV": 3.14}}, {"line": "O 1s", "atom": "O3", "which_is": "O in ClMoO2, bonded to Mo", "atoms_like_it_with_itself": 2, "bond_lengths_ang": {"Mo": [1.68]}, "height_over_the_clean_face's_outermost_heavy_atom_ang": 1.6, "doubt": "Its energy was slow to settle, probably as electrons drifted into a level that the hole pulls down. So every functional's value may include some or all of that transfer, and a measured line may be split, or lie higher. ", "binding_energy_eV": {"r²SCAN": 535.3, "HSE06": 535.45, "PBEsol": 535.39}, "shifts": [{"from": "free MoO2Cl2's O bonded to Mo", "eV": {"r²SCAN": -3.1, "HSE06": -2.99, "PBEsol": -3.08}, "initial-state_part_in_r²SCAN_eV": -1.05, "final-state_part_in_r²SCAN_eV": -2.05}], "in_r²SCAN": {"bader_charge_without_and_with_the_hole_e": [-0.79, -0.53], "species'_gain_of_bader_electrons_with_the_hole": 0.49, "correction_for_the_hole's_images_already_included_eV": 2.79}}, {"line": "O 1s", "atom": "O4", "which_is": "surface O bonded to Si, and to Mo of the species", "atoms_like_it_with_itself": 1, "bond_lengths_ang": {"Si": [1.68], "species Mo": [1.86]}, "height_over_the_clean_face's_outermost_heavy_atom_ang": 0.0, "binding_energy_eV": {"r²SCAN": 536.13, "HSE06": 536.14, "PBEsol": 536.16}, "in_r²SCAN": {"bader_charge_without_and_with_the_hole_e": [-1.33, -0.82], "correction_for_the_hole's_images_already_included_eV": 2.77}}], "agreement_of_the_functionals": {"shifts_whose_sign_they_agree_on": 3, "shifts_whose_sign_they_disagree_on": 0, "their_mean_span": "0.16 eV, or 5% of the shifts' mean size"}, "clean_face's_top_atoms'_binding_energies_in_r²SCAN_eV": ["O bonded to H and Si, 0.0 Å deep: 536.60"], "structure": {"about": "In Å, with z along the outward normal. The atoms with lines are numbered, and the rest of the species and the slab's nearest atoms follow.", "cell_ang": [[10.872, 0.0, 0.0], [0.0, 10.872, 0.0], [0.0, 0.0, 24.0]], "atoms": ["Mo1 0.00 0.00 0.00", "Cl2 1.27 0.53 1.82", "O3 -1.52 -0.28 0.66", "O4 0.39 -1.56 -0.93", "O -0.22 1.27 -1.10", "Si 0.61 -2.08 -2.52", "H -2.91 1.30 -1.05", "H -0.12 4.05 -1.05", "O 2.57 0.77 -0.95", "H 3.14 1.10 -0.25", "Si -1.41 2.58 -3.66", "Si 1.47 -0.29 -3.78", "Si -3.22 1.67 -2.46", "Si 2.28 -3.81 -2.50", "Si -0.49 4.38 -2.46", "H 2.63 -4.14 -1.08", "Si -1.27 -2.98 -3.64"]}, "run_times": ["the ground state of a slab in VASP, in PBEsol and then r²SCAN, with its answer to a field (87 atoms): 450 s on 16 vCPUs (AMD EPYC).", "the ground state of a slab in VASP, in PBEsol and then r²SCAN and then HSE06 (87 atoms): 864 s on 16 vCPUs (AMD EPYC).", "a core hole of a slab in VASP, in PBEsol and then r²SCAN, 4 runs (87 atoms): 314 to 439 s each on 16 vCPUs (AMD EPYC).", "a core hole of a slab in VASP, in PBEsol and then r²SCAN and then HSE06, 4 runs (87 atoms): 358 to 913 s each on 16 vCPUs (AMD EPYC)."]}